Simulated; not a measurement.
{"material": "amorphous Ti₂Y₂O₇ on GaN", "family": "amorphous insulators on GaN and silicon carbide", "design": {"channel": "GaN", "host": "Y", "guest": "Ti", "share": 0.5, "nitrogen": 0}, "what": "one cell of amorphous Ti₂Y₂O₇", "formula": "Ti18Y18O63", "method": "Quenched from the melt with the learned potential PET-MAD, which also gave the vibrations, and relaxed with its cell in r²SCAN (our DFT code). The gap with vibrations is from one snapshot, so its difference from the gap at rest is noisy. A gap is at Γ. It passes over one filled level for every 20 anions, and up to as many empty ones that are spread over fewer than ten atoms. The optical permittivity is from r²SCAN in VASP.", "check_against_measurements": {"summary": "Barriers for holes were compared with 18 photoemission values from three groups, mostly of simple oxides on GaN. A change of insulator within one group's values was 0.63 eV off, against 1.03 eV for predicting no change, but among the metal oxides alone it was hardly better than predicting no change. Barriers for electrons failed the same check (1.6 eV off, no better than no change), and oxynitrides, the interface's own dipole and the other properties are unchecked.", "properties": {"barrier for holes": {"bar": "missed, with an error in a change of 0.63 eV, where 0.5 was allowed and predicting no change gives 1.03", "least_change_taken_as_resolved": "0.65 eV"}}, "failed": {"barrier for electrons": "an error in a change of 1.63 eV, against a bar of 0.50 and 1.60 for predicting no change"}}, "known_limit": "Against 12 measured cases on GaN and SiC, ten of this method's conduction edges were within about 0.8 eV, as often high as low. MgO's was about 3 eV too low, and that of an oxide of Al and Ti 1.5 eV too high. So a change in the barrier for electrons between insulators was no better than predicting none.", "caveats": ["By our own rule, a cell is partly crystallised if its cations' strongest Bragg peak is over half a perfect crystal's. Glassy ones have 0.15 to 0.4 of it, and some lie between.", "The hybrid's gaps of these glasses can miss those of real films by about 2 eV either way. Silica's is 9.9 eV against a measured 8.9 (Afanas'ev and Stesmans, 2000), and MgO's barriers on GaN are 2.3 eV for holes and 0.1 for electrons, against a measured 1.2 and 2.8 (Supardan and colleagues, 2019)."], "quench_ps": 15.3, "partly_crystallised": false, "density_g_cm3": 4.371, "optical_permittivity_zz": 4.268, "gap_ev": {"r2scan": 3.44, "hse06": 4.641, "dielectric_dependent_pbe0": 5.26, "dielectric_dependent_pbe0_with_vibrations": 5.209}, "cations": {"Ti": {"anions_around": 5.278, "median_bond_angstrom": 1.895}, "Y": {"anions_around": 7.111, "median_bond_angstrom": 2.335}}, "largest_force_left_ev_angstrom": 0.031, "structure_from_learned_potential": {"lattice_angstrom": [[10.976, 0.0, 0.0], [0.0, 10.976, 0.0], [0.0, 0.0, 10.976]], "sites_fractional": [["Ti", 0.1779, 0.9984, 0.7227], ["O", 0.6169, 0.46, 0.2838], ["O", 0.1602, 0.6423, 0.8142], ["Y", 0.6715, 0.9518, 0.3523], ["Ti", 0.4864, 0.7653, 0.6837], ["Y", 0.8019, 0.1423, 0.1396], ["Y", 0.1574, 0.3066, 0.6333], ["Ti", 0.0546, 0.6561, 0.9749], ["O", 0.9486, 0.5666, 0.0682], ["O", 0.3391, 0.0343, 0.8116], ["O", 0.2173, 0.3671, 0.8353], ["Y", 0.543, 0.4341, 0.6633], ["O", 0.7881, 0.8221, 0.7616], ["O", 0.596, 0.646, 0.6836], ["O", 0.6566, 0.7642, 0.293], ["Y", 0.1089, 0.1037, 0.1589], ["Y", 0.4886, 0.708, 0.3626], ["O", 0.5102, 0.4663, 0.8495], ["Ti", 0.9628, 0.2429, 0.3834], ["Y", 0.1517, 0.8019, 0.2186], ["O", 0.9044, 0.6198, 0.5764], ["O", 0.1046, 0.5851, 0.2911], ["O", 0.3122, 0.0359, 0.5685], ["O", 0.983, 0.78, 0.347], ["Y", 0.4852, 0.1033, 0.6557], ["Ti", 0.3031, 0.5772, 0.5342], ["O", 0.4929, 0.2843, 0.1744], ["O", 0.3424, 0.5125, 0.6723], ["Y", 0.7319, 0.6478, 0.8463], ["Ti", 0.8453, 0.4264, 0.0495], ["Ti", 0.3241, 0.0068, 0.4064], ["O", 0.2359, 0.4077, 0.4709], ["O", 0.2213, 0.7105, 0.0435], ["O", 0.363, 0.2569, 0.7024], ["Ti", 0.1403, 0.4265, 0.3334], ["Ti", 0.7584, 0.4327, 0.3417], ["O", 0.9593, 0.3471, 0.9371], ["Ti", 0.656, 0.9314, 0.0538], ["O", 0.1337, 0.1532, 0.7564], ["O", 0.4393, 0.5293, 0.4471], ["Ti", 0.98, 0.6284, 0.4182], ["O", 0.9851, 0.418, 0.4319], ["O", 0.1735, 0.9518, 0.3514], ["O", 0.8603, 0.2785, 0.6241], ["O", 0.7824, 0.2498, 0.3879], ["Y", 0.3108, 0.8767, 0.9512], ["Y", 0.4303, 0.1076, 0.1281], ["O", 0.3462, 0.1456, 0.3214], ["O", 0.9447, 0.0965, 0.2945], ["O", 0.0289, 0.4574, 0.6915], ["O", 0.5693, 0.9124, 0.6805], ["O", 0.7192, 0.5306, 0.026], ["Y", 0.9173, 0.9257, 0.9072], ["O", 0.8504, 0.0459, 0.738], ["O", 0.7737, 0.4634, 0.7607], ["Y", 0.5589, 0.3902, 0.0258], ["Ti", 0.7002, 0.2361, 0.5427], ["O", 0.4912, 0.9329, 0.0249], ["O", 0.2075, 0.217, 0.0187], ["O", 0.0866, 0.9108, 0.6205], ["O", 0.6619, 0.0748, 0.5356], ["O", 0.3223, 0.6964, 0.2597], ["O", 0.4046, 0.7433, 0.8249], ["O", 0.0012, 0.7941, 0.0629], ["O", 0.2837, 0.4313, 0.2389], ["O", 0.2478, 0.9674, 0.1198], ["Y", 0.9989, 0.9625, 0.4592], ["O", 0.6397, 0.242, 0.7143], ["Ti", 0.0473, 0.6217, 0.6956], ["Ti", 0.1232, 0.3512, 0.9673], ["O", 0.7378, 0.2904, 0.0013], ["Ti", 0.2898, 0.5727, 0.148], ["O", 0.1338, 0.6351, 0.5401], ["Ti", 0.3126, 0.204, 0.8537], ["O", 0.4643, 0.9172, 0.3784], ["O", 0.1706, 0.4996, 0.0262], ["O", 0.3859, 0.7346, 0.5489], ["Y", 0.4384, 0.3445, 0.3471], ["O", 0.6157, 0.0606, 0.1877], ["O", 0.7924, 0.9277, 0.1817], ["Y", 0.3328, 0.554, 0.8721], ["O", 0.4222, 0.5481, 0.0641], ["O", 0.9436, 0.669, 0.8416], ["O", 0.7186, 0.4367, 0.5182], ["O", 0.8497, 0.3582, 0.2014], ["O", 0.734, 0.0388, 0.9589], ["O", 0.1272, 0.9181, 0.8606], ["O", 0.5358, 0.2753, 0.5107], ["Ti", 0.7516, 0.9387, 0.6566], ["O", 0.087, 0.2831, 0.2629], ["O", 0.4451, 0.2171, 0.9443], ["Ti", 0.857, 0.4482, 0.6235], ["O", 0.8122, 0.9017, 0.5054], ["O", 0.9624, 0.0861, 0.0309], ["Y", 0.8222, 0.7267, 0.1761], ["O", 0.8421, 0.583, 0.3288], ["O", 0.7272, 0.7855, 0.0011], ["Y", 0.8087, 0.2235, 0.8228], ["O", 0.0508, 0.1725, 0.4994]]}, "structure_after_r2scan": {"lattice_angstrom": [[10.903, -0.139, -0.113], [-0.139, 11.04, -0.017], [-0.113, -0.017, 10.954]], "sites_fractional": [["Ti", 0.1723, 0.9986, 0.728], ["O", 0.6153, 0.4575, 0.2806], ["O", 0.1627, 0.6448, 0.8175], ["Y", 0.6735, 0.9556, 0.3504], ["Ti", 0.4871, 0.7647, 0.6872], ["Y", 0.8052, 0.1449, 0.1387], ["Y", 0.1622, 0.3073, 0.6356], ["Ti", 0.0528, 0.6558, 0.9735], ["O", 0.955, 0.5645, 0.0711], ["O", 0.3359, 0.0298, 0.8081], ["O", 0.223, 0.3636, 0.8373], ["Y", 0.5419, 0.4325, 0.6614], ["O", 0.7925, 0.822, 0.7623], ["O", 0.5945, 0.6464, 0.6821], ["O", 0.6558, 0.7671, 0.2942], ["Y", 0.1181, 0.104, 0.1715], ["Y", 0.4884, 0.7116, 0.3682], ["O", 0.515, 0.4701, 0.8503], ["Ti", 0.9598, 0.2421, 0.389], ["Y", 0.152, 0.7998, 0.2182], ["O", 0.9056, 0.6171, 0.5761], ["O", 0.1015, 0.5873, 0.2941], ["O", 0.314, 0.0457, 0.558], ["O", 0.9828, 0.7804, 0.3476], ["Y", 0.485, 0.1017, 0.6561], ["Ti", 0.3042, 0.5748, 0.5346], ["O", 0.4887, 0.2847, 0.1713], ["O", 0.3401, 0.5083, 0.6732], ["Y", 0.731, 0.6458, 0.8454], ["Ti", 0.8478, 0.4265, 0.0488], ["Ti", 0.3246, 0.0109, 0.3997], ["O", 0.2344, 0.4076, 0.4711], ["O", 0.2202, 0.7091, 0.0458], ["O", 0.365, 0.2567, 0.7031], ["Ti", 0.1355, 0.4289, 0.3348], ["Ti", 0.7581, 0.4314, 0.3402], ["O", 0.9613, 0.3443, 0.9386], ["Ti", 0.656, 0.9318, 0.0522], ["O", 0.1333, 0.1537, 0.7599], ["O", 0.4427, 0.5297, 0.4515], ["Ti", 0.98, 0.6297, 0.4175], ["O", 0.9816, 0.4175, 0.4322], ["O", 0.1692, 0.9572, 0.344], ["O", 0.8576, 0.2782, 0.6223], ["O", 0.7784, 0.2491, 0.3854], ["Y", 0.3082, 0.873, 0.9501], ["Y", 0.432, 0.1058, 0.1244], ["O", 0.3375, 0.1475, 0.3096], ["O", 0.9417, 0.0967, 0.2996], ["O", 0.0321, 0.4559, 0.6911], ["O", 0.5708, 0.9126, 0.6826], ["O", 0.7236, 0.5325, 0.0278], ["Y", 0.9149, 0.9291, 0.9164], ["O", 0.85, 0.048, 0.7423], ["O", 0.7728, 0.4623, 0.7587], ["Y", 0.5614, 0.3932, 0.0282], ["Ti", 0.6954, 0.236, 0.5396], ["O", 0.4898, 0.9322, 0.023], ["O", 0.2125, 0.2154, 0.0229], ["O", 0.0929, 0.9077, 0.6161], ["O", 0.6591, 0.0746, 0.5347], ["O", 0.3229, 0.6969, 0.2615], ["O", 0.4076, 0.7416, 0.8282], ["O", 0.9992, 0.7928, 0.0617], ["O", 0.2794, 0.4352, 0.2407], ["O", 0.25, 0.9649, 0.1172], ["Y", 0.9996, 0.9633, 0.4578], ["O", 0.6367, 0.2433, 0.7113], ["Ti", 0.0504, 0.62, 0.6952], ["Ti", 0.1273, 0.3458, 0.968], ["O", 0.7367, 0.2917, 0.9984], ["Ti", 0.2909, 0.5734, 0.1471], ["O", 0.1359, 0.6336, 0.5416], ["Ti", 0.3136, 0.2024, 0.8531], ["O", 0.464, 0.9216, 0.3749], ["O", 0.1741, 0.4954, 0.024], ["O", 0.3853, 0.7343, 0.5513], ["Y", 0.4352, 0.3459, 0.3427], ["O", 0.6192, 0.0628, 0.1851], ["O", 0.7917, 0.9272, 0.179], ["Y", 0.3355, 0.5524, 0.8727], ["O", 0.4244, 0.5485, 0.0665], ["O", 0.9425, 0.6598, 0.8389], ["O", 0.7179, 0.4354, 0.5155], ["O", 0.8477, 0.3604, 0.2003], ["O", 0.7353, 0.0405, 0.9593], ["O", 0.1199, 0.9176, 0.8616], ["O", 0.5302, 0.273, 0.507], ["Ti", 0.7532, 0.938, 0.6588], ["O", 0.0816, 0.2841, 0.2659], ["O", 0.4498, 0.2125, 0.9418], ["Ti", 0.8574, 0.4478, 0.6233], ["O", 0.8121, 0.906, 0.5061], ["O", 0.9681, 0.0858, 0.0405], ["Y", 0.8173, 0.727, 0.1754], ["O", 0.8401, 0.583, 0.3265], ["O", 0.7256, 0.7869, 0.9985], ["Y", 0.8069, 0.2264, 0.8209], ["O", 0.0518, 0.1741, 0.5042]]}, "run_times": ["r²SCAN and HSE06 on the channel's crystal in our DFT code (4 atoms): 11 s on 16 vCPUs (Intel Xeon).", "melt, quench and vibrations of the glass with PET-MAD, 6 runs (99 atoms): 2,020 to 2,360 s each on 4 vCPUs (AMD EPYC).", "r²SCAN relaxation of the glass in our DFT code, 6 runs (99 atoms): 101 to 805 s each on 16 vCPUs (AMD EPYC, Intel Xeon).", "levels of the glass in our DFT code, once with HSE06 and twice with dielectric-dependent PBE0, 6 runs (99 atoms): 215 to 1,195 s each on 16 vCPUs (AMD EPYC, Intel Xeon).", "melt and quench of the insulator on the channel with PET-MAD, 10 runs (287 atoms): 691 to 1,631 s each on 16 vCPUs (AMD EPYC, Intel Xeon).", "r²SCAN relaxation of the stack in our DFT code, 10 runs (377 atoms): 365 to 616 s each on 16 vCPUs (AMD EPYC, Intel Xeon)."]}